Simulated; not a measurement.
{"formula": "FrNiGaF6", "space_group": "Imma", "property": "magnetic ground state among collinear orders", "method": {"name": "r²SCAN+U (U = 2.4 eV on Ni)", "program": "dft", "known_error": "On oxides and halides with a U in our tests, it told rightly whether a magnet has a net moment or is an antiferromagnet in 158 of 184, missed measured ordered moments by 0.3 μB on average, and gave an order to 10 of 11 that really have none."}, "notes": ["The moments are spins alone, and a site's is that within a sphere whose radius is about 0.4 of its atom's shortest bond.", "The values with spin–orbit coupling rest on a further run, with no atom moved and the spins started along c. All the others leave it out.", "Nearly all the compounds of Fr from which the hull is built are copies of like elements' compounds, so a missing competing phase is likelier than usual.", "In our tests on five chlorides and bromides, the gap in r²SCAN with a U was up to 1.5 eV too narrow. We have tested no fluoride, whose gap may be several eV too narrow."], "caution": "Some of these results are doubtful; see the notes after them.", "structure": {"cell": {"a": 7.288, "b": 7.301, "c": 10.297}, "sites": [["Fr", "4e", 0, 0.25, 0.6225], ["Ni", "4c", 0.25, 0.25, 0.25], ["Ga", "4a", 0, 0, 0], ["F", "4e", 0, 0.25, 0.3239], ["F", "4e", 0, 0.25, 0.9399], ["F", "16j", 0.1839, 0.05, 0.1221]], "relaxed_in": "r²SCAN+U (U = 2.4 eV on Ni)", "starting_structure": "a guess, made by putting other elements into another crystal's structure, with its cell estimated from like compounds, by learned potentials and a fit to DFT's volumes"}, "values": {"magnetic_order": "antiferromagnetic", "kind_of_order_is_decided_in_this_method": true, "net_moment_μB_per_formula_unit": 0.0, "site_moments_μB": {"Ni": [1.75, -1.75]}, "with_spin_orbit": {"sizes_of_spin_moments_μB": {"Ni": 1.75}}, "without_it_on_the_same_k_points": {"sizes_of_spin_moments_μB": {"Ni": 1.75}}, "list_of_orders": [{"order": "the ground state's order (spins opposed in all of the Ni–Ni pairs at 3.64 Å, all at 6.31 Å and none at 7.29 Å)", "energy_meV_per_magnetic_atom": -9.3}, {"order": "spins opposed in all of the Ni–Ni pairs at 3.64 Å, half at 6.31 Å and half at 7.29 Å", "energy_meV_per_magnetic_atom": -9.0}, {"order": "spins opposed in all of the Ni–Ni pairs at 3.64 Å, none at 6.31 Å and 2/3 at 7.29 Å", "energy_meV_per_magnetic_atom": -8.7}, {"order": "spins opposed in half of the Ni–Ni pairs at 3.64 Å, half at 6.31 Å and 2/3 at 7.29 Å", "energy_meV_per_magnetic_atom": -4.7}, {"order": "parallel spins", "energy_meV_per_magnetic_atom": 0}]}, "ground_state": {"method": "r²SCAN+U", "program": "dft", "energy_above_hull_meV_per_atom": 0}, "notes_on_the_results": {"notes": ["By their coarse meshes of k-points, the list's energies can be several meV off.", "Spins are opposed in all of the Ni–Ni pairs at 3.64 Å. The spins form alternating (101) layers, 3.0 Å apart.", "This is the lowest state found from nine collinear starts. The list's distances and energies, per Ni, are from rougher runs with fewer k-points, on the structure relaxed from parallel spins. With the full k-points, and relaxed only where that promised a gain, this state lies 9.2 meV per Ni below parallel spins. Relaxing this order promised next to no gain, so its structure is the one to which the parallel start relaxed. The list leaves out further states, from −4.6 up."]}}